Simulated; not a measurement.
{"property": "adsorption energy", "adsorbate": "HCl", "adsorbate_name": "hydrogen chloride", "adsorbate_formula": "HCl", "surface": "a free monolayer of WS₂", "series": ["Adsorption of the hydrides of Si, P, S and Cl on a free monolayer of WS₂, changing the element", "Adsorption of the hydrogen halides on a free monolayer of WS₂, changing the halogen", "Adsorption of chlorinating gases on a free monolayer of WS₂, changing the gas", "Adsorption of HCl on layered materials, changing the material"], "definition": "The energy of the slab with one adsorbate, less those of the relaxed clean slab and the free adsorbate, so that a negative one means binding. It has no zero-point, thermal or spin–orbit term.", "method": "Plane-wave PAW DFT, with a dipole correction and Gaussian smearing of 0.01 eV, extrapolated to none. r²SCAN+rVV10 relaxed the slabs at a cutoff of 570 eV with a shifted 2×2 mesh. rev-vdW-DF2, RPBE-D3, HSE06-D3 and ωB97M-V are self-consistent single points on those structures, at 510 eV (570 for ωB97M-V). D3 is the dftd3 library's, with zero damping for RPBE and Becke–Johnson damping for HSE06. The free adsorbate is in a box, at Γ. The DFT code's cutoffs are the middle of a smooth edge, and its single points have its search for lower electronic states. The slab's runs have no spin, and that with the adsorbate was tested for a magnetic state.", "slab": "The sheet has the bulk crystal's lattice, and one atom is held so that it can't drift. Its cell has 32 S and 16 W, and one adsorbate on one side, which is 0.72 per nm².", "search": "The learned potential PET-MAD with D3 proposed poses from 80 starts and 24 further moves. DFT took a few steps in 10 trials, and went on to relax 4. The search was for the whole molecule, and didn't look for its reactions, whose products may lie much lower. Starts were put in contact, so a barrier may lie between the gas and a structure here.", "known_errors": "Against 9 measured energies of hydrocarbons, N₂ and CO on graphite or graphene, r²SCAN+rVV10 passed our check. It missed them by 0.01 eV on average (3% of their mean), and changes between like cases by 0.02 eV (7%). The other methods' errors in the energies were 6% in rev-vdW-DF2 and 6% in RPBE-D3. None of those adsorbates had Cl, so this case counts as unchecked. In 76 adsorptions of molecules on silicon and, less often, its oxide and nitride, mostly weak ones, the mean differences from our values corrected to CCSD(T) were 8% (0.05 eV) for r²SCAN+rVV10, 10% for rev-vdW-DF2, 12% for ωB97M-V, 15% for RPBE-D3 and 17% for HSE06-D3. In 70 random cases, two searches that were at least as thorough as this one differed by over 0.05 eV in five (by up to 1.2 eV, or about 50%), and in a sixth only one of them found a minimum with the molecule whole. So a lower structure is missed in a few per cent or more. In 25 cases, 1.3 to 2 times the area moved the energy by 0.02 eV on average (1%), and 0.19 at most. In 27 cases on nine crystalline faces, a slab half as thick again moved it by 0.01 eV on average (1%) and 0.08 at most, but on rutile TiO₂(110) the thickness moved it by up to 0.3 eV (12%).", "adsorption_energy_eV": {"r²SCAN+rVV10": -0.16, "rev-vdW-DF2": -0.16, "RPBE-D3": -0.19, "HSE06-D3": -0.24, "ωB97M-V": -0.16}, "agreement": "The 5 functionals agree on the sign. They span 0.08 eV, or 50% of r²SCAN+rVV10's value.", "in_r²SCAN+rVV10": {"geometry": {"about": "A bond here is a distance within 0.4 Å of the sum of two covalent radii, or 0.3 Å with H.", "binding": "No atom of it is within bonding distance of the surface. It donates 1 hydrogen bond.", "hydrogen_bonds_ang": [{"adsorbate Cl–H···S": 2.47}], "height_of_its_lowest_Cl_over_the_outermost_S_ang": 3.34, "its_most_changed_bonds_free_and_adsorbed_ang": {"Cl–H": [[1.278, 1.287]]}, "largest_move_in_the_slab_but_for_H_ang": {"S": 0.01}, "shortest_distance_to_its_periodic_images_ang": 12.06}, "parts_of_the_energy_eV": {"straining_the_slab": 0.0, "straining_the_adsorbate": 0.0, "joining_the_two_in_those_shapes": -0.16}, "rVV10's_term_within_the_whole_eV": -0.09, "bader_charges_e": {"net_on_the_adsorbate's_atoms": -0.02, "at_its_closest_bonds_before_and_after": {"adsorbate H": [0.29, 0.3], "surface S (which had bonds to 3 W)": [-0.73, -0.76]}}, "dipole_of_the_free_adsorbate_debye": 1.12, "shift_of_the_vacuum_level_on_adsorption_eV": 0.27, "vibrations": {"about": "Harmonic and unscaled. The slab is fixed. Modes against the surface are rough, and those under 100 cm⁻¹ aren't listed.", "free_per_cm": [2974], "adsorbed_per_cm": [2825, 229, 213], "change_of_zero_point_energy_on_adsorption_eV": 0.02}, "other_relaxed_structures": [{"binding": "No atom of it is within bonding distance of the surface, and it has no ordinary hydrogen bond.", "energy_from_the_same_zero_eV": -0.12}], "structure": {"about": "In Å, from the slab's nearest atom, with z along the outward normal.", "cell_ang": [[12.682, 0.0, 0.0], [-6.341, 10.983, 0.0], [0.0, 0.0, 20.0]], "adsorbate": ["Cl 0.06 -1.64 3.35", "H 0.04 -0.88 2.31"], "nearest_atoms_of_the_slab": ["S 0.00 0.00 0.00", "S 1.59 -2.75 0.01", "S -1.59 -2.75 0.01", "S 3.17 0.00 0.01", "W 0.00 -1.84 -1.55", "S -3.17 0.00 0.01", "W 1.59 0.92 -1.55", "S 1.59 2.74 0.01", "W -1.59 0.92 -1.55", "S -1.59 2.74 0.01"]}}, "orbital_levels_from_the_vacuum_eV": {"about": "A thin slab's edges differ from a thick crystal's, and may be those of either face. An empty level within 1.2 eV of the vacuum is left out.", "r²SCAN+rVV10": {"clean_slab_over_the_whole_zone": {"highest_filled": -5.95, "lowest_empty": -3.98}, "free_adsorbate": {"highest_filled": -8.34}, "clean_slab_on_the_mesh": {"highest_filled": -6.01, "lowest_empty": -3.9}, "with_the_adsorbate_on_the_mesh": {"highest_filled": -6.28, "lowest_empty": -4.17, "shares_of_those_on_the_adsorbate": [0.01, 0.0]}}, "HSE06": {"clean_slab_over_the_whole_zone": {"highest_filled": -6.12, "lowest_empty": -3.79}, "free_adsorbate": {"highest_filled": -9.09}, "clean_slab_on_the_mesh": {"highest_filled": -6.19, "lowest_empty": -3.69}, "with_the_adsorbate_on_the_mesh": {"highest_filled": -6.47, "lowest_empty": -3.97, "shares_of_those_on_the_adsorbate": [0.0, 0.0]}}}, "runs_below": "They are those on the slab with its adsorbate, and any that ran out of memory. The references' had like inputs, and are left out with their warnings. The first steps were stopped after six on purpose, which the DFT code can call a failure.", "run_times": ["search for poses with the learned potential PET-MAD-S 1.6.0 and D3 (50 atoms): 163 s on 16 vCPUs (Intel Xeon).", "r²SCAN+rVV10 first steps from several poses in the DFT code, 3 runs (50 atoms): 284 to 593 s each on 8 vCPUs (AMD EPYC).", "r²SCAN+rVV10 relaxation, 2 runs (50 atoms): 65 to 140 s each on 8 vCPUs (AMD EPYC).", "r²SCAN+rVV10 forces at displaced structures, for vibrations, in the DFT code (50 atoms): 464 s on 8 vCPUs (AMD EPYC).", "r²SCAN+rVV10 single point, 3 runs (50 atoms): 150 to 315 s each on 8 vCPUs (AMD EPYC, Intel Xeon).", "rev-vdW-DF2 and RPBE single points (50 atoms): 39 s on 8 vCPUs (AMD EPYC).", "HSE06 single point (50 atoms): 15 s on one H200.", "ωB97M-V single point (50 atoms): 28 s on one H200."]}